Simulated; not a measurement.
{"series": "Knocking atoms off a rearranged form of fluorinated monoclinic HfO₂(-111), with F, then modified (O replaced by 2 F: 6 in the cell, or 4.6 per nm²), along the normal", "what_changes": "the kicked atoms", "about": "These values are gathered from the members' own records, and the series may have further members that aren't given here. A pair of members is compared in the methods that have both. The methods disagree on it if two put it in opposite orders, each by more than any stated margin, and it's otherwise too close to tell if one is within that margin. Signs are counted likewise. A percentage is null where the mean size is within the margin. Agreement between methods doesn't show that they're right.", "quantities": [{"quantity": "the least kick that takes it off, in eV", "methods_and_checks": ["Molecular dynamics in r²SCAN in VASP, on few k-points, with each threshold found to within 3%. Where surfaces are compared, each has one site, chosen for its few bonds to the host, and beside a foreign atom if any is. It needn't be the easiest site. A group's atoms all get the same velocity, and the threshold for a recoil of just one of them could be quite different. A sample was searched again in other functionals. Three thresholds in r²SCAN were checked against electron-beam damage. A threshold's largest part is the energy to free an atom, which was checked by 24 elements' cohesive energies, without zero-point or spin–orbit terms. In r²SCAN those are a mean of 0.36 eV (6%) off, and the differences between elements 0.51 eV (25%), of which 94% have the right sign. The three thresholds meet the marks that were set beforehand, and those differences miss theirs, of 20%. Neither check has a surface of this sort, so it's unchecked."], "members": [{"member": "HfF from atom 98, with 6 bonds to F", "note": "HfF₄ leaves. Its own record lists doubts.", "r²SCAN": 12.3}, {"member": "HfF₄ from atom 91, with 4 bonds to F and Hf", "note": "Its own record lists doubts.", "r²SCAN": 4.23}]}, {"quantity": "the frozen removal energy, in eV", "methods_and_checks": ["In VASP, on few k-points. The energy to take the kicked atoms far away with every atom frozen, theirs and the slab's, as single points on the r²SCAN structure. The slab and the free atoms are each neutral, and each the lowest that a few starting spins led to. The other methods start from r²SCAN's electronic states, and only rVV10 has long-range dispersion. Nothing relaxes, so it's more than a desorption energy. It can't be measured."], "members": [{"member": "HfF from atom 98, with 6 bonds to F", "note": "Its own record lists doubts.", "r²SCAN": 23.38, "r²SCAN+rVV10": 23.68, "PBEsol": 22.49, "RPBE": 20.45, "HSE06": 23.78}, {"member": "HfF₄ from atom 91, with 4 bonds to F and Hf", "note": "Its own record lists doubts.", "r²SCAN": 5.86, "r²SCAN+rVV10": 6.23, "PBEsol": 5.39, "RPBE": 3.96, "HSE06": 5.45}], "agreement": {"margin": 0.1, "all methods": {"on_each_member's_sign": {"agree": 2, "disagree": 0}, "on_each_pair's_order": {"agree": 1, "disagree": 0}}, "r²SCAN+rVV10 against r²SCAN": {"on_each_member's_sign": {"agree": 2, "disagree": 0}, "on_each_pair's_order": {"agree": 1, "disagree": 0}, "mean_difference": 0.335, "mean_absolute_difference_as_percent_of_the_mean_size": 2.3, "mean_absolute_difference_in_changes_between_members_as_percent_of_their_mean_size": 0.4}, "PBEsol against r²SCAN": {"on_each_member's_sign": {"agree": 2, "disagree": 0}, "on_each_pair's_order": {"agree": 1, "disagree": 0}, "mean_difference": -0.68, "mean_absolute_difference_as_percent_of_the_mean_size": 4.7, "mean_absolute_difference_in_changes_between_members_as_percent_of_their_mean_size": 2.4}, "RPBE against r²SCAN": {"on_each_member's_sign": {"agree": 2, "disagree": 0}, "on_each_pair's_order": {"agree": 1, "disagree": 0}, "mean_difference": -2.42, "mean_absolute_difference_as_percent_of_the_mean_size": 16.5, "mean_absolute_difference_in_changes_between_members_as_percent_of_their_mean_size": 5.9}, "HSE06 against r²SCAN": {"on_each_member's_sign": {"agree": 2, "disagree": 0}, "on_each_pair's_order": {"agree": 1, "disagree": 0}, "mean_difference": -0.005, "mean_absolute_difference_as_percent_of_the_mean_size": 2.8, "mean_absolute_difference_in_changes_between_members_as_percent_of_their_mean_size": 4.6}}}]}